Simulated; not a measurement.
{"series": "Ions by the loss of H from the nitriles XCN, in the gas", "what_changes": "the group X", "about": "These values are gathered from the members' own records, and the series may have further members that aren't given here. A pair of members is compared in the methods that have both. The methods disagree on it if two put it in opposite orders, each by more than any stated margin, and it's otherwise too close to tell if one is within that margin. Signs are counted likewise. A percentage is null where the mean size is within the margin. Agreement between methods doesn't show that they're right.", "quantities": [{"quantity": "the threshold at 0 K of dissociative attachment, with the electron on what is lost, in eV", "methods_and_checks": ["A threshold is the least energy that an electron has to bring for the parts at rest, with no barrier or resonance calculated, and a negative one means that the step gives out energy. Single points in PySCF, in a triple-zeta basis with diffuse functions (quadruple zeta for CCSD(T)), on ωB97X-D3(BJ) structures, with a shared spin–orbit shift and, unless the value is vertical, zero-point energy. A member may never have been made. Each ion has the lowest form that any start reached. Other isomers weren't searched for, and may lie lower. Thresholds of attachment aren't checked against measurements."], "members": [{"member": "e⁻ + HCN → CN + H⁻", "ωB97M-V": 4.88, "PBE0-D3(BJ)": 4.84, "r²SCAN-D4": 4.63, "B2GP-PLYP-D3(BJ)": 5.0, "CCSD(T)": 4.66}, {"member": "e⁻ + MeCN → CH2CN + H⁻", "ωB97M-V": 3.31, "PBE0-D3(BJ)": 3.32, "r²SCAN-D4": 3.11, "B2GP-PLYP-D3(BJ)": 3.53, "CCSD(T)": 3.37}, {"member": "e⁻ + CH2FCN → CHFCN + H⁻", "ωB97M-V": 3.12, "PBE0-D3(BJ)": 3.1, "r²SCAN-D4": 2.91, "B2GP-PLYP-D3(BJ)": 3.37, "CCSD(T)": 3.23}, {"member": "e⁻ + CHF2CN → CF2CN + H⁻", "ωB97M-V": 3.3, "PBE0-D3(BJ)": 3.24, "r²SCAN-D4": 3.07, "B2GP-PLYP-D3(BJ)": 3.55, "CCSD(T)": 3.44}, {"member": "e⁻ + CH2=CHCN → CH2CCN + H⁻", "note": "In the reference determinant of B2GP-PLYP-D3(BJ), CH2CCN is a mixture of spins (⟨S²⟩ is 0.90, against 0.75 for a pure doublet), which makes B2GP-PLYP-D3(BJ) less sure.", "ωB97M-V": 3.73, "PBE0-D3(BJ)": 3.68, "r²SCAN-D4": 3.44, "B2GP-PLYP-D3(BJ)": 4.02, "CCSD(T)": 3.81}, {"member": "e⁻ + CH2=CHCN → CHCHCN + H⁻", "ωB97M-V": 4.08, "PBE0-D3(BJ)": 4.1, "r²SCAN-D4": 3.93, "B2GP-PLYP-D3(BJ)": 4.28, "CCSD(T)": 4.11}, {"member": "e⁻ + HC3N → NCCC + H⁻", "note": "In the reference determinant of B2GP-PLYP-D3(BJ), NCCC is a mixture of spins (⟨S²⟩ is 0.93, against 0.75 for a pure doublet), which makes B2GP-PLYP-D3(BJ) less sure.", "ωB97M-V": 5.16, "PBE0-D3(BJ)": 5.14, "r²SCAN-D4": 4.97, "B2GP-PLYP-D3(BJ)": 5.41, "CCSD(T)": 5.08}, {"member": "e⁻ + PhCN → C7H4N (SMILES N#Cc1[c]cccc1) + H⁻", "ωB97M-V": 4.12, "PBE0-D3(BJ)": 4.13, "r²SCAN-D4": 3.95, "B2GP-PLYP-D3(BJ)": 4.33, "CCSD(T)": 4.15}], "agreement": {"margin": 0.05, "all methods": {"on_each_member's_sign": {"agree": 8, "disagree": 0}, "on_each_pair's_order": {"agree": 26, "disagree": 1, "too_close_to_tell": 1}}, "PBE0-D3(BJ) against ωB97M-V": {"on_each_member's_sign": {"agree": 8, "disagree": 0}, "on_each_pair's_order": {"agree": 26, "disagree": 0, "too_close_to_tell": 2}, "mean_difference": -0.0188, "mean_absolute_difference_as_percent_of_the_mean_size": 0.7, "mean_absolute_difference_in_changes_between_members_as_percent_of_their_mean_size": 4.0}, "r²SCAN-D4 against ωB97M-V": {"on_each_member's_sign": {"agree": 8, "disagree": 0}, "on_each_pair's_order": {"agree": 26, "disagree": 0, "too_close_to_tell": 2}, "mean_difference": -0.211, "mean_absolute_difference_as_percent_of_the_mean_size": 5.3, "mean_absolute_difference_in_changes_between_members_as_percent_of_their_mean_size": 6.0}, "B2GP-PLYP-D3(BJ) against ωB97M-V": {"on_each_member's_sign": {"agree": 8, "disagree": 0}, "on_each_pair's_order": {"agree": 26, "disagree": 0, "too_close_to_tell": 2}, "mean_difference": 0.224, "mean_absolute_difference_as_percent_of_the_mean_size": 5.6, "mean_absolute_difference_in_changes_between_members_as_percent_of_their_mean_size": 6.4}, "CCSD(T) against ωB97M-V": {"on_each_member's_sign": {"agree": 8, "disagree": 0}, "on_each_pair's_order": {"agree": 26, "disagree": 0, "too_close_to_tell": 2}, "mean_difference": 0.0188, "mean_absolute_difference_as_percent_of_the_mean_size": 2.4, "mean_absolute_difference_in_changes_between_members_as_percent_of_their_mean_size": 14.6}}}, {"quantity": "the threshold at 0 K of dissociative ionisation, in eV", "methods_and_checks": ["A threshold is the least energy that an electron has to bring for the parts at rest, with no barrier or resonance calculated, and a negative one means that the step gives out energy. Single points in PySCF, in a triple-zeta basis with diffuse functions (quadruple zeta for CCSD(T)), on ωB97X-D3(BJ) structures, with a shared spin–orbit shift and, unless the value is vertical, zero-point energy. A member may never have been made. Each ion has the lowest form that any start reached. Other isomers weren't searched for, and may lie lower. The check that follows covers only the members that are marked as within it. On 16 measured thresholds of dissociative ionisation (of halomethanes, three hydrides and three carbonyls), ωB97M-V is off by a mean of 0.25 eV (2.1%), which passes the limit of 3% that was set beforehand, as do its trends."], "members": [{"member": "e⁻ + HCN → CN⁺ + H + 2 e⁻", "note": "It's within the check.", "ωB97M-V": 19.48, "PBE0-D3(BJ)": 19.32, "r²SCAN-D4": 19.21, "B2GP-PLYP-D3(BJ)": 19.52, "CCSD(T)": 19.38}, {"member": "e⁻ + MeCN → CH2CN⁺ + H + 2 e⁻", "note": "It's within the check.", "ωB97M-V": 14.28, "PBE0-D3(BJ)": 14.29, "r²SCAN-D4": 14.24, "B2GP-PLYP-D3(BJ)": 14.23, "CCSD(T)": 14.34}, {"member": "e⁻ + CH2FCN → CHFCN⁺ + H + 2 e⁻", "note": "It's within the check.", "ωB97M-V": 13.68, "PBE0-D3(BJ)": 13.64, "r²SCAN-D4": 13.56, "B2GP-PLYP-D3(BJ)": 13.64, "CCSD(T)": 13.77}, {"member": "e⁻ + CHF2CN → CF2CN⁺ + H + 2 e⁻", "note": "It's within the check.", "ωB97M-V": 13.5, "PBE0-D3(BJ)": 13.43, "r²SCAN-D4": 13.34, "B2GP-PLYP-D3(BJ)": 13.49, "CCSD(T)": 13.62}, {"member": "e⁻ + CH2=CHCN → CH2CCN⁺ + H + 2 e⁻", "note": "It's within the check.", "ωB97M-V": 13.68, "PBE0-D3(BJ)": 13.64, "r²SCAN-D4": 13.51, "B2GP-PLYP-D3(BJ)": 13.67, "CCSD(T)": 13.83}, {"member": "e⁻ + CH2=CHCN → CHCHCN⁺ (rearranged) + H + 2 e⁻", "note": "CHCHCN⁺ has 1 stretched or broken C–H bond (2.06 Å) and 1 new C–H contact at a bonding distance (1.10 Å). So this value isn't comparable with an intact ion's.", "ωB97M-V": 13.68, "PBE0-D3(BJ)": 13.64, "r²SCAN-D4": 13.51, "B2GP-PLYP-D3(BJ)": 13.67, "CCSD(T)": 13.83}, {"member": "e⁻ + HC3N → NCCC⁺ + H + 2 e⁻", "note": "It's within the check. In the reference determinant of B2GP-PLYP-D3(BJ), NCCC⁺ is a mixture of spins (⟨S²⟩ is 2.21, against 2.00 for a pure triplet), which makes B2GP-PLYP-D3(BJ) less sure.", "ωB97M-V": 17.48, "PBE0-D3(BJ)": 17.2, "r²SCAN-D4": 16.98, "B2GP-PLYP-D3(BJ)": 17.62, "CCSD(T)": 17.6}, {"member": "e⁻ + PhCN → C7H4N⁺ (from the SMILES N#Cc1[c]cccc1) + H + 2 e⁻", "note": "It's within the check.", "ωB97M-V": 13.79, "PBE0-D3(BJ)": 13.77, "r²SCAN-D4": 13.67, "B2GP-PLYP-D3(BJ)": 13.8, "CCSD(T)": 13.91}], "agreement": {"margin": 0.05, "all methods": {"on_each_member's_sign": {"agree": 8, "disagree": 0}, "on_each_pair's_order": {"agree": 25, "disagree": 0, "too_close_to_tell": 3}}, "PBE0-D3(BJ) against ωB97M-V": {"on_each_member's_sign": {"agree": 8, "disagree": 0}, "on_each_pair's_order": {"agree": 25, "disagree": 0, "too_close_to_tell": 3}, "mean_difference": -0.08, "mean_absolute_difference_as_percent_of_the_mean_size": 0.6, "mean_absolute_difference_in_changes_between_members_as_percent_of_their_mean_size": 4.5}, "r²SCAN-D4 against ωB97M-V": {"on_each_member's_sign": {"agree": 8, "disagree": 0}, "on_each_pair's_order": {"agree": 25, "disagree": 0, "too_close_to_tell": 3}, "mean_difference": -0.194, "mean_absolute_difference_as_percent_of_the_mean_size": 1.3, "mean_absolute_difference_in_changes_between_members_as_percent_of_their_mean_size": 6.6}, "B2GP-PLYP-D3(BJ) against ωB97M-V": {"on_each_member's_sign": {"agree": 8, "disagree": 0}, "on_each_pair's_order": {"agree": 25, "disagree": 0, "too_close_to_tell": 3}, "mean_difference": 0.00875, "mean_absolute_difference_as_percent_of_the_mean_size": 0.3, "mean_absolute_difference_in_changes_between_members_as_percent_of_their_mean_size": 2.9}, "CCSD(T) against ωB97M-V": {"on_each_member's_sign": {"agree": 8, "disagree": 0}, "on_each_pair's_order": {"agree": 25, "disagree": 0, "too_close_to_tell": 3}, "mean_difference": 0.0888, "mean_absolute_difference_as_percent_of_the_mean_size": 0.8, "mean_absolute_difference_in_changes_between_members_as_percent_of_their_mean_size": 3.6}}}, {"quantity": "the threshold at 0 K of dissociative attachment, with the electron on what remains, in eV", "methods_and_checks": ["A threshold is the least energy that an electron has to bring for the parts at rest, with no barrier or resonance calculated, and a negative one means that the step gives out energy. Single points in PySCF, in a triple-zeta basis with diffuse functions (quadruple zeta for CCSD(T)), on ωB97X-D3(BJ) structures, with a shared spin–orbit shift and, unless the value is vertical, zero-point energy. A member may never have been made. Each ion has the lowest form that any start reached. Other isomers weren't searched for, and may lie lower. Thresholds of attachment aren't checked against measurements."], "members": [{"member": "e⁻ + HCN → CN⁻ + H", "ωB97M-V": 1.46, "PBE0-D3(BJ)": 1.53, "r²SCAN-D4": 1.53, "B2GP-PLYP-D3(BJ)": 1.51, "CCSD(T)": 1.53}, {"member": "e⁻ + MeCN → CH2CN⁻ + H", "ωB97M-V": 2.52, "PBE0-D3(BJ)": 2.45, "r²SCAN-D4": 2.41, "B2GP-PLYP-D3(BJ)": 2.52, "CCSD(T)": 2.58}, {"member": "e⁻ + CH2FCN → CHFCN⁻ + H", "ωB97M-V": 2.31, "PBE0-D3(BJ)": 2.26, "r²SCAN-D4": 2.2, "B2GP-PLYP-D3(BJ)": 2.33, "CCSD(T)": 2.39}, {"member": "e⁻ + CHF2CN → CF2CN⁻ + H", "ωB97M-V": 2.08, "PBE0-D3(BJ)": 2.09, "r²SCAN-D4": 2.03, "B2GP-PLYP-D3(BJ)": 2.12, "CCSD(T)": 2.16}, {"member": "e⁻ + CH2=CHCN → CH2CCN⁻ + H", "ωB97M-V": 2.5, "PBE0-D3(BJ)": 2.46, "r²SCAN-D4": 2.4, "B2GP-PLYP-D3(BJ)": 2.51, "CCSD(T)": 2.54}, {"member": "e⁻ + CH2=CHCN → CHCHCN⁻ + H", "ωB97M-V": 2.89, "PBE0-D3(BJ)": 2.9, "r²SCAN-D4": 2.87, "B2GP-PLYP-D3(BJ)": 2.94, "CCSD(T)": 2.94}, {"member": "e⁻ + HC3N → NCCC⁻ + H", "ωB97M-V": 1.42, "PBE0-D3(BJ)": 1.4, "r²SCAN-D4": 1.37, "B2GP-PLYP-D3(BJ)": 1.44, "CCSD(T)": 1.46}, {"member": "e⁻ + PhCN → C7H4N⁻ (from the SMILES N#Cc1[c]cccc1) + H", "ωB97M-V": 2.9, "PBE0-D3(BJ)": 2.94, "r²SCAN-D4": 2.92, "B2GP-PLYP-D3(BJ)": 2.93, "CCSD(T)": 2.92}], "agreement": {"margin": 0.05, "all methods": {"on_each_member's_sign": {"agree": 8, "disagree": 0}, "on_each_pair's_order": {"agree": 25, "disagree": 0, "too_close_to_tell": 3}}, "PBE0-D3(BJ) against ωB97M-V": {"on_each_member's_sign": {"agree": 8, "disagree": 0}, "on_each_pair's_order": {"agree": 25, "disagree": 0, "too_close_to_tell": 3}, "mean_difference": -0.00625, "mean_absolute_difference_as_percent_of_the_mean_size": 1.7, "mean_absolute_difference_in_changes_between_members_as_percent_of_their_mean_size": 8.5}, "r²SCAN-D4 against ωB97M-V": {"on_each_member's_sign": {"agree": 8, "disagree": 0}, "on_each_pair's_order": {"agree": 25, "disagree": 0, "too_close_to_tell": 3}, "mean_difference": -0.0437, "mean_absolute_difference_as_percent_of_the_mean_size": 2.9, "mean_absolute_difference_in_changes_between_members_as_percent_of_their_mean_size": 11.3}, "B2GP-PLYP-D3(BJ) against ωB97M-V": {"on_each_member's_sign": {"agree": 8, "disagree": 0}, "on_each_pair's_order": {"agree": 25, "disagree": 0, "too_close_to_tell": 3}, "mean_difference": 0.0275, "mean_absolute_difference_as_percent_of_the_mean_size": 1.2, "mean_absolute_difference_in_changes_between_members_as_percent_of_their_mean_size": 3.3}, "CCSD(T) against ωB97M-V": {"on_each_member's_sign": {"agree": 8, "disagree": 0}, "on_each_pair's_order": {"agree": 25, "disagree": 0, "too_close_to_tell": 3}, "mean_difference": 0.055, "mean_absolute_difference_as_percent_of_the_mean_size": 2.4, "mean_absolute_difference_in_changes_between_members_as_percent_of_their_mean_size": 3.8}}}]}